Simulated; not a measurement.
{"formula": "K2UTiO6", "space_group": "Fm-3m", "property": "effective masses", "method": {"name": "r²SCAN without spin–orbit coupling or phonons, as the bare bands' conductivity masses, averaged over each edge's carriers at 300 K", "program": "The DFT code and BoltzTraP2 26.3.1"}, "notes": ["The distance to the next band is the least at one k-point, among the states within 0.1 eV of the edge.", "Values are capped at 50 mₑ. A heavier mass is only rough, and the interpolation's noise can make it far too light.", "In reality an actinide's 5f bands are much changed by spin–orbit coupling and by correlation, which are left out, so the figures for any edge that is made of them are only a rough guide.", "The remaining notes are on the crystal's structure and ground state.", "Where empty 5f levels set the gap, that in r²SCAN can be far narrower than a hybrid functional's, and we haven't tested it against measurement.", "With spin–orbit coupling a gap in r²SCAN is usually too narrow, so it needn't be nearer the real one than the gap without."], "caution": "Some of these results are doubtful; see the notes after them.", "structure": {"cell": {"a": 8.13}, "sites": [["K", "8c", 0.25, 0.25, 0.25], ["U", "4a", 0, 0, 0], ["Ti", "4b", 0.5, 0.5, 0.5], ["O", "24e", 0.2566, 0, 0]], "relaxed_in": "r²SCAN", "starting_structure": "a calculated one from the Alexandria database"}, "values": {"electron_mass_mₑ": "over 50", "electron_density_of_states_mass_mₑ": 47, "effective_density_of_conduction_states_at_300_K_per_cm3": 8.1e+21, "conduction_bottom_at": "Γ", "distance_to_the_next_conduction_band_eV": 0.26, "hole_mass_mₑ": 3.2, "hole_density_of_states_mass_mₑ": 21, "effective_density_of_valence_states_at_300_K_per_cm3": 2.4e+21, "valence_top_at": "Γ", "distance_to_the_next_valence_band_eV": 0.0}, "ground_state": {"method": "r²SCAN", "program": "dft", "energy_above_hull_meV_per_atom": 20, "magnetic_order": "none"}, "notes_on_the_results": {"notes": ["Electrons, whose edge lies at Γ: 860 mₑ in all directions. Their density-of-states mass, with all bands and valleys, is 47.2 mₑ. At the edge's own wavevector, the next band lies 0.87 eV higher. Among the states within 0.1 eV of the edge, that vertical distance falls to about 0.26 eV.", "Three bands meet at the valence top, to within 5 meV.", "HSE06 puts the conduction bottom at L, so the electrons' masses may differ from these.", "With spin–orbit coupling the conduction bottom is at L, so the electrons' masses may differ from these.", "With spin–orbit coupling the valence top is at W, so the holes' masses may differ from these."], "on_the_method": {"known_error": "We have no test on bands as narrow as its electrons' and holes', whose masses depend strongly on the functional, and whose real carriers often hop as small polarons."}}, "run_times": {"this_property": ["r²SCAN single point with band energies, 2 runs (10 atoms, 4×4×4 k-mesh): 9 s (bands at 20 k-points) and 13 s (bands at 112 k-points) on 4 vCPUs.", "r²SCAN single point with band energies, 4 runs (10 atoms, 4×4×4 k-mesh): from 6 s to 10 s (both of those: bands at 320 k-points) on 16 vCPUs (Intel Xeon), summing to 32 s.", "BoltzTraP2, band interpolation and Boltzmann transport (10 atoms, 7 bands, 567 irreducible k-points): 16 s on 4 vCPUs (AMD EPYC).", "Together these used 11 vCPU-minutes."]}}